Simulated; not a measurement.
{"formula": "NiF2", "space_group": "P4_2/mnm", "property": "magnetic ground state among collinear orders", "method": {"name": "r²SCAN+U (U = 2.4 eV on Ni)", "program": "dft", "known_error": "On oxides and halides with a U in our tests, it told rightly whether a magnet has a net moment or is an antiferromagnet in 158 of 184, missed measured ordered moments by 0.3 μB on average, and gave an order to 10 of 11 that really have none."}, "notes": ["The moments are spins alone, and a site's is that within a sphere whose radius is about 0.4 of its atom's shortest bond.", "In our tests on five chlorides and bromides, the gap in r²SCAN with a U was up to 1.5 eV too narrow. We have tested no fluoride, whose gap may be several eV too narrow."], "caution": "Some of these results are doubtful; see the notes after them.", "structure": {"cell": {"a": 4.66, "c": 3.084}, "sites": [["Ni", "2a", 0, 0, 0], ["F", "4f", 0.3035, 0.3035, 0]], "relaxed_in": "r²SCAN+U (U = 2.4 eV on Ni)", "starting_structure": "a measured one from the Crystallography Open Database"}, "values": {"magnetic_order": "antiferromagnetic", "kind_of_order_is_decided_in_this_method": true, "net_moment_μB_per_formula_unit": 0.0, "site_moments_μB": {"Ni": [1.75, -1.75]}, "list_of_orders": [{"order": "the ground state's order (spins opposed in none of the Ni–Ni pairs at 3.08 Å, all at 3.64 Å and none at 4.66 Å)", "energy_meV_per_magnetic_atom": -19.9}, {"order": "spins opposed in half of the Ni–Ni pairs at 3.08 Å, 3/4 at 3.64 Å and none at 4.66 Å", "energy_meV_per_magnetic_atom": -15.5}, {"order": "spins opposed in all of the Ni–Ni pairs at 3.08 Å, half at 3.64 Å and half at 4.66 Å", "energy_meV_per_magnetic_atom": -11.0}, {"order": "spins opposed in none of the Ni–Ni pairs at 3.08 Å, half at 3.64 Å and half at 4.66 Å", "energy_meV_per_magnetic_atom": -10.7}, {"order": "parallel spins", "energy_meV_per_magnetic_atom": 0}]}, "measured": ["The measured magnetic order is antiferromagnetic, with canted moments, at low temperature (quoted by Hutchings et al., Physical Review B, 1970).", "The measured ordered moment of its Ni atoms is 1.99 μB, at a low temperature (quoted by Chatterji and Hansen, arXiv:1106.1349, 2011).", "A real order can be non-collinear, or repeat over a longer distance than any of the few arrangements that are calculated.", "An ordered moment that is measured by neutrons includes the orbital part, and in an antiferromagnet is lowered by zero-point fluctuations of the spins, while a calculated one is the spin within a sphere."], "ground_state": {"method": "r²SCAN+U", "program": "dft", "energy_above_hull_meV_per_atom": 0}, "notes_on_the_results": {"notes": ["By their coarse meshes of k-points, the list's energies can be several meV off.", "Spins are parallel out to 3.08 Å, and opposed in all of the Ni–Ni pairs at 3.64 Å and in none at 4.66 Å. The spins form alternating (100) layers, 2.3 Å apart.", "This is the lowest state found from ten collinear starts. The list's distances and energies, per Ni, are from rougher runs with fewer k-points, on the structure relaxed from parallel spins. With the full k-points, and relaxed only where that promised a gain, this state lies 19.9 meV per Ni below parallel spins. The list leaves out further states, from −10.7 up."]}}